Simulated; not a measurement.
{"formula": "CsAg5Te3", "space_group": "P4_2/mnm", "property": "the gap in a hybrid whose exact exchange follows the crystal's screening at every distance", "method": {"name": "a range-separated dielectric-dependent hybrid, starting from the crystal as relaxed in r²SCAN+rVV10", "program": "dft", "run_in": "DD-RSH-CAM", "by_quantity": ["band gap: DD-RSH-CAM; without spin–orbit coupling, which may invert its bands"], "in_general": "DD-RSH-CAM (Chen et al., 2018, Phys. Rev. Materials 2, 073803) has full exact exchange at short range, and at long range a share 1/ε∞, by r²SCAN. Elements beyond Ni bring spin–orbit coupling, except beside some lanthanides. Zero-point motion is omitted. On 37 semiconductors without O or Cu, at measured cells, its mean error was 0.16 eV, and plain HSE06's 0.22. Many oxides' gaps are 0.5 to 1 eV too wide. The DFT code gives the permittivity, the screening and the levels. Our own scripts fit the range, and find the band edges, taking levels between the k-mesh's points from a like hybrid of shorter range."}, "caution": "Some of these results are doubtful; see the notes after them.", "structure": {"cell": {"a": 14.619, "c": 4.547}, "sites": [["Cs", "4f", 0.1114, 0.1114, 0], ["Ag", "4g", 0.1802, 0.8198, 0], ["Ag", "8i", 0.0143, 0.3977, 0], ["Ag", "8i", 0.211, 0.415, 0], ["Te", "4f", 0.3998, 0.3998, 0], ["Te", "8i", 0.1765, 0.6146, 0]], "relaxed_in": "r²SCAN+rVV10", "starting_structure": "a measured one from the Crystallography Open Database"}, "values": {"band_gap_by_DD-RSH-CAM_in_eV": null, "excess_of_the_least_direct_gap_over_the_band_gap_by_DD-RSH-CAM_in_eV": null, "electronic_permittivity_by_r²SCAN": 9.98, "inverse_range_of_the_screening_in_Å⁻¹": 1.22}, "notes_on_the_results": {"notes": ["The DFT code calculated the crystal as relaxed in r²SCAN+rVV10, with no atom moved, and made its orbitals self-consistent in the dielectric-dependent hybrid DD-RSH-CAM. Here its share of exact exchange falls from 100% at short range to 10.0% at long range, and the rest is PBE's. The share is half way down when two electrons are 0.39 Å apart.", "The share at long range is the inverse of the electronic permittivity, which by perturbation theory in r²SCAN is 9.98, the mean of the principal values 9.86, 9.86 and 10.21.", "The inverse range, μ = 1.22 Å⁻¹, is fitted to the screening, as calculated at 2210 wavevectors in the random-phase approximation on r²SCAN's bands.", "Band gap in DD-RSH-CAM, without spin–orbit coupling: 0.68 eV, direct, at Γ.", "The gap with the coupling isn't given. The coupling leaves r²SCAN with a gap of only 0.10 eV, so this calculation can't rule out that it inverts the bands, which this hybrid would misjudge."]}, "run_times": {"this_calculation": ["r²SCAN DFPT permittivity and Born charges with their ground state (36 atoms, 40 k-points, further k-points of its own for the field's response): 9.1 min on 16 vCPUs (AMD EPYC).", "RPA@r²SCAN dielectric matrix at one q-point with its ground state (36 atoms, 2 k-points, 4,054 empty bands, 100 eV screening cutoff): 9.6 min on 16 vCPUs (AMD EPYC).", "DD-RSH-CAM single point, 2 runs (36 atoms, 6 k-points): 3.3 to 4.2 min each on 32 vCPUs (AMD EPYC).", "DD-RSH-CAM's screened stand-in single point with band energies, 2 runs (36 atoms, 6 k-points): 4.0 min (bands at 2 k-points) and 5.2 min (bands at 3 k-points) on 32 vCPUs (AMD EPYC).", "r²SCAN+SOC single point with band energies (36 atoms, 12 k-points, with a search for the band edges over many further k-points): 2.0 min on 16 vCPUs (AMD EPYC).", "Together these used 14 vCPU-hours."]}}